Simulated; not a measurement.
{"formula": "Sr5InSe6", "space_group": "C2/m", "property": "orbital make-up of the electronic states", "method": {"name": "r²SCAN+rVV10, with Löwdin's projections of the states", "program": "our DFT code", "known_error": "In our tests on 61 crystals, our DFT code and VASP agreed within 0.05 eV on a centre and 1 point on a share nine times in ten, but another choice of orbitals often changes a share by 10 to 60% of itself, and typically moves a centre by 0.1 eV, or by 0.3 for an early metal's d and 0.7 for a metal's p."}, "notes": ["Our DFT code projects the states on free atoms' orbitals, made orthogonal by Löwdin's method, and our own script averages over energy, so counts and shares are approximate.", "A shell's centre is the mean energy of the middle 80% of its filled states, over all its element's atoms, and its marks are the means around their 10% and 90% points. Its count includes its share of the bonds, so a formally empty shell has one too.", "Energies are from the valence-band top, and states are counted down to −17 eV. A shell may have gaps between its marks, so its centre is a mean and needn't be a level. Weight in a distant band can pull a mark far out, and the centre too.", "The shares of the highest filled and the lowest empty state are means over any states that are degenerate with them. Those within 0.3 eV can differ, since a flatter band nearby can outweigh that state.", "The rest of the states lies in shells that aren't named, such as most elements' outer s, or in no orbital, as between the atoms. Most metals' empty p shells aren't projected on, so their neighbours' counts and shares take in part of that weight.", "The empty d shell of Sr is projected on for the shares, and not for the counts.", "The d shell of Sr is wide enough to take in part of the neighbours' states, so its weight in the filled states can be too high.", "These states are calculated without spin–orbit coupling, which would split In 5p and Se 4p.", "The remaining notes are on the crystal's structure and ground state.", "r²SCAN+rVV10 can choose the wrong magnetic order, or give one to a crystal that really has none."], "caution": "The crystal's structure or ground state is in some doubt; see the notes after the results.", "structure": {"cell": {"a": 7.589, "b": 13.143, "c": 7.588, "beta": 109.47}, "sites": [["Sr", "2a", 0, 0, 0], ["Sr", "4g", 0, 0.334, 0], ["Sr", "4h", 0, 0.1669, 0.5], ["In", "2d", 0, 0.5, 0.5], ["Se", "4i", 0.2544, 0, 0.7458], ["Se", "8j", 0.246, 0.3363, 0.7468]], "relaxed_in": "r²SCAN+rVV10", "starting_structure": "a calculated one from the Alexandria database"}, "values": {"filled_shells": {"In 5s": {"electrons_per_atom": 1.4, "centre_eV": -4.16, "lower_mark_eV": -6.9, "upper_mark_eV": 0.0}, "In 5p": {"electrons_per_atom": 1.4, "centre_eV": null, "lower_mark_eV": null, "upper_mark_eV": -2.6}, "Se 4p": {"electrons_per_atom": 5.3, "centre_eV": -2.5, "lower_mark_eV": -3.6, "upper_mark_eV": -1.8}}, "shares_within_0.3_eV_of_the_valence_band_top_percent": {"In 5s": 42, "Se 4p": 37, "Sr 4d": 14, "the rest": 7}, "shares_within_0.3_eV_of_the_conduction_band_bottom_percent": {"In 5s": 46, "Se 4p": 33, "Sr 4d": 15, "the rest": 6}, "shares_of_the_highest_filled_state_percent": {"In 5s": 42, "Se 4p": 39, "Sr 4d": 13, "the rest": 6}, "shares_of_the_lowest_empty_state_percent": {"In 5s": 44, "Se 4p": 33, "Sr 4d": 13, "the rest": 10}}, "ground_state": {"method": "r²SCAN+rVV10", "program": "our DFT code", "energy_above_hull_meV_per_atom": 77, "magnetic_order": "antiferromagnetic"}, "notes_on_the_results": {"notes": ["Part of In 5p lies far down, among the s bands, which pull its lower mark down to −12.6 eV, and can pull its centre too, which comes out at −4.90 eV, so neither is given as a value.", "The remaining notes are on the crystal's structure and ground state.", "In r²SCAN+rVV10, a gap as narrow as this crystal's is often half the real one, or less."]}, "run_times": {"this_property": ["Our DFT code, r²SCAN+rVV10 single point with density of states, 2 runs (24 atoms, 75 k-points, 324-point k-mesh for the density of states, spin-polarised): 1.7 to 4.5 min each on 16 vCPUs.", "Of these, the runs added for the analysis of the shells (methods run: r²SCAN+rVV10) used 27 vCPU-minutes.", "Of these, the runs added for the analysis of the band edges (methods run: r²SCAN+rVV10) used 71 vCPU-minutes.", "A calculation may also rest on runs that weren't added for it."]}}